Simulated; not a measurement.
{"title": "On GaF₃(01-12) at its fivefold site, BCl₃ hands one Cl to one Ga atom that has 2 already, and leaves with one of the surface's halogen atoms", "sort": "barrier of a ligand exchange", "process": "A model of a step in thermal atomic layer etching. Materials and reagents are varied systematically, so this pair needn't be a known or workable etch.", "equation": "F* + BCl₃ → Cl* + BFCl₂", "notation": "A star marks what is bound to the surface. Each gas is the one written molecule, though some would condense or form dimers, as those of Al and Ga do strongly.", "surface": "GaF₃(01-12) at its fivefold site. The reacting atom is one of the top Ga atoms, chosen for its low coordination. Before any exchange it has 5 F as neighbours, of which no F is terminal. Only paths that hand the ligand to that atom were searched. It already carries 2 Cl in place of as many of the surface's F, in the lowest form that a search with the potential and DFT's relaxations found. That state may be metastable, since the learned potential met a form 0.73 eV below its own lowest, in which a ligand was no longer bonded to the reacting atom, and which DFT didn't calculate.", "series": [{"series": "On fluorides and fluorinated surfaces, BCl₃ hands one Cl to a metal atom that has 2 already, and leaves with one of the surface's halogen atoms", "what_changes": "the surface", "here": "GaF₃(01-12) at its fivefold site"}, {"series": "On GaF₃(01-12) at its fivefold site, a reagent hands one Cl to one Ga atom that has 2 already, and leaves with one of the surface's halogen atoms", "what_changes": "the reagent", "here": "BCl₃"}, {"series": "On GaF₃(01-12) at its fivefold site, BCl₃ hands one Cl after another to one Ga atom", "what_changes": "the number that the atom has already", "here": 2}], "method": {"slab": "The slab was cut from the crystal, at r²SCAN+rVV10's lattice, as a stoichiometric and nonpolar one whose ending the learned potential PET-MAD chose. Both its sides were relaxed in r²SCAN+rVV10 before its lowest atoms were held. For this record DFT relaxed all but the 56 held atoms of the slab's 192 (Ga₄₈Cl₂F₁₄₂), in a periodic cell of 14.21 by 14.21 Å at 86° (2.01 nm²) that is 27.5 Å high.", "dft": "Plane-wave PAW DFT, with a cutoff of 570 eV (around which the plane waves fade out), the Γ point alone, Gaussian smearing of 0.02 eV and a dipole correction. Each gas is one molecule in a box, at the same cutoff. Structures were converged on r²SCAN+rVV10's own forces, to 0.03 eV/Å unless a doubt says otherwise, by our optimiser, in which a learned potential only chooses the next point. Each energy is then a single point with a search for lower electronic states, magnetic ones included. The values in HSE06-D3(BJ), rev-vdW-DF2, RPBE and ωB97M-V are such single points on r²SCAN+rVV10's structures, and not those methods' own minima or saddles. RPBE has no dispersion term, so can put a state that dispersion binds, as it does a large adsorbed molecule, far too high.", "search": "Paths were searched with the potential PET-MAD (PET-MAD-S 1.6, learned from r²SCAN without spin), with D3(BJ) added. From 48 choices of reacting atoms it relaxed 195 poses with the bonds half made, tried to climb from 33 of them to saddles, and drove the bonds from 52 other starts, and found 3 paths, repeats included. The choices were of these sorts: B goes to a terminal F that isn't bonded to that Ga atom; B goes to a bridging F of the same Ga atom; B goes to a bridging F that isn't bonded to that Ga atom. One of the lowest paths was then tried in DFT. Each saddle has a negative curvature in DFT, and was followed down on both sides. A lower path, or another reaction altogether, may exist. Any barrier between the gas and the path's start wasn't searched for in DFT. Where a path's products lie above its saddle, it was ranked mostly by their energy in the potential.", "zero_point_terms": "They are harmonic, from the vibrations of 13 atoms at and around the reacting bonds, with all the others held.", "warnings": "The optimiser's points go through the program's interface for dynamics, which can warn of a trajectory's energy whenever the search jumps to an unrelated structure. A real change of electronic state at a given structure shows against its single point, and is then listed as a doubt."}, "known_errors": ["This sort missed our check against the temperatures at which chlorosilanes begin to exchange Cl for F on fluoride powders, which tests only an order. Over 14 cases, the path's highest point over the free reagent in r²SCAN+rVV10 put 16 of 22 like pairs (73%) in the measured order, where the mark was 75% and chance gives 50%. No other reagent or sort of surface was tested. Si(CH₃)₄, which doesn't react, lay above SiCl₄ on 5 of the 5 fluorides that have both values, where the mark was 5 of 6. No single step's measured barrier was found.", "A search with twice the effort and another seed led DFT to a highest saddle or a product over 0.1 eV lower in 8 of 28 repeated cases (by up to 1.19 eV), and to another sort of outcome in 3. On bare oxides alone, it found a lower one in 4 of 7. A finer k-mesh changed 14 cases' energies by 0.003 eV on average (0.4% of their mean size), and by at most 0.01.", "Molecules and crystals passed our check of the changes between like cases, against measured or tabulated enthalpies, which include the vibrations that these energies lack. r²SCAN+rVV10's mean errors, with their shares of the enthalpies' mean size, were 0.17 eV (5%) for 19 sublimations of halides, 0.10 eV (9%) for 13 gaseous dimers and adducts, 0.31 eV (33%) for 9 gas reactions that each exchange two to four F for Cl (half of it from InF₃ alone) and 0.33 eV (35%) for 4 reactions that form gaseous acetylacetonates. In the first two groups its values mostly lie above the enthalpies. On r²SCAN+rVV10's structures the four shares were 4, 8, 50 and 52% in HSE06-D3(BJ); 11, 10, 39 and 46% in rev-vdW-DF2; 43, 42, 41 and 53% in RPBE; 4, 5, 35 and 24% in ωB97M-V.", "Energies are electronic ones, extrapolated to no smearing, with no zero-point, thermal or entropy terms and no spin–orbit coupling. They hold for this slab and coverage, and the slab's size wasn't varied for this case.", "No deeper bound state was searched for in this case."], "doubts": ["Some of these results are doubtful; see the notes after them."], "reacting_bonds": {"site_and_mechanism": "B goes to a terminal F that isn't bonded to that Ga atom", "bonds_to_form": ["Cl194–Ga44", "B193–F182"], "bonds_to_break": ["B193–Cl194"]}, "outcome": "One saddle was found on the path.", "values": [{"quantity": "barrier", "definition": "The energy of the saddle less that of the adsorbed complex. The path itself starts 0.14 eV above the latter, and no barrier between those two was calculated.", "eV": {"r²SCAN+rVV10": 1.98, "HSE06-D3(BJ)": 1.85, "rev-vdW-DF2": 1.69, "RPBE": 1.26, "ωB97M-V": 1.94}, "agreement": "The slab's 4 methods with dispersion span 0.29 eV, or 15% of r²SCAN+rVV10's value.", "zero_point_term_to_add_eV": {"r²SCAN+rVV10": -0.03}}, {"quantity": "saddle's energy from the gas, for a later part of the step", "definition": "The energy of the saddle less that of the reactants apart. It's negative where the saddle lies below the gas's level.", "eV": {"r²SCAN+rVV10": 0.75, "HSE06-D3(BJ)": 0.74, "rev-vdW-DF2": 0.74, "RPBE": 1.34, "ωB97M-V": 0.72}, "agreement": "The slab's 4 methods with dispersion agree on the sign, and span 0.03 eV, or 4% of r²SCAN+rVV10's value. RPBE, without dispersion, has the same sign as r²SCAN+rVV10.", "zero_point_term_to_add_eV": {"r²SCAN+rVV10": 0.01}}, {"quantity": "reverse barrier, for a part of the step, with further reactions", "definition": "The energy of the saddle less that of the path's end. It isn't that of the equation as written, since other bonds have changed too (in the path's end, Ga44–Cl191 parted).", "eV": {"r²SCAN+rVV10": 1.74, "HSE06-D3(BJ)": 1.5, "rev-vdW-DF2": 1.49, "RPBE": 0.96, "ωB97M-V": 1.74}, "agreement": "The slab's 4 methods with dispersion span 0.25 eV, or 14% of r²SCAN+rVV10's value.", "zero_point_term_to_add_eV": {"r²SCAN+rVV10": -0.03}}, {"quantity": "largest rise", "definition": "Each method's own largest rise from one state to a later one, between the reactants and the products, among the states that it calculated. In r²SCAN+rVV10 it's from the adsorbed complex to the saddle.", "eV": {"r²SCAN+rVV10": 1.98, "HSE06-D3(BJ)": 1.85, "rev-vdW-DF2": 1.69, "RPBE": 1.34, "ωB97M-V": 1.94}, "agreement": "The slab's 4 methods with dispersion span 0.29 eV, or 15% of r²SCAN+rVV10's value.", "zero_point_term_to_add_eV": {"r²SCAN+rVV10": -0.03}}, {"quantity": "adsorption energy", "definition": "The energy of the adsorbed complex less that of the reactants apart. It's negative where the gas binds. That state is a chemically bound adduct, with B193–F182 formed. Only places near the reacting sites were searched.", "eV": {"r²SCAN+rVV10": -1.23, "HSE06-D3(BJ)": -1.11, "rev-vdW-DF2": -0.95, "RPBE": 0.08, "ωB97M-V": -1.21}, "agreement": "The slab's 4 methods with dispersion agree on the sign, and span 0.28 eV, or 23% of r²SCAN+rVV10's value. RPBE, without dispersion, has the opposite sign to r²SCAN+rVV10.", "zero_point_term_to_add_eV": {"r²SCAN+rVV10": 0.04}}, {"quantity": "reaction energy, with further reactions", "definition": "The energy of the products apart less that of the reactants apart. It's negative where the step releases energy. The surface after was relaxed from this path's end, and may not be in its lowest form. It isn't that of the equation as written, since other bonds have changed too (in the surface after the step, Ga44–Cl191 parted).", "eV": {"r²SCAN+rVV10": -0.14, "HSE06-D3(BJ)": -0.08, "rev-vdW-DF2": -0.13, "RPBE": 0.18, "ωB97M-V": -0.2}, "agreement": "The slab's 4 methods with dispersion agree on the sign, and span 0.12 eV, or 86% of r²SCAN+rVV10's value. RPBE, without dispersion, has the opposite sign to r²SCAN+rVV10.", "zero_point_term_to_add_eV": {"r²SCAN+rVV10": 0.02}}, {"quantity": "reaction energy before anything leaves, with further reactions", "definition": "The energy of the path's end less that of the reactants apart. It isn't that of the equation as written, since other bonds have changed too (in the path's end, Ga44–Cl191 parted).", "eV": {"r²SCAN+rVV10": -1.0, "HSE06-D3(BJ)": -0.76, "rev-vdW-DF2": -0.75, "RPBE": 0.38, "ωB97M-V": -1.02}, "agreement": "The slab's 4 methods with dispersion agree on the sign, and span 0.27 eV, or 27% of r²SCAN+rVV10's value. RPBE, without dispersion, has the opposite sign to r²SCAN+rVV10.", "zero_point_term_to_add_eV": {"r²SCAN+rVV10": 0.04}}, {"quantity": "desorption energy of what leaves, with further reactions", "definition": "The energy of the products apart less that of the path's end. It includes the surface's relaxation afterwards, and no barrier to it was searched for. It isn't that of the equation as written, since other bonds have changed too (in the surface after the step, Ga44–Cl191 parted; in the path's end, Ga44–Cl191 parted).", "eV": {"r²SCAN+rVV10": 0.86, "HSE06-D3(BJ)": 0.68, "rev-vdW-DF2": 0.62, "RPBE": -0.2, "ωB97M-V": 0.82}, "agreement": "The slab's 4 methods with dispersion agree on the sign, and span 0.24 eV, or 28% of r²SCAN+rVV10's value. RPBE, without dispersion, has the opposite sign to r²SCAN+rVV10.", "zero_point_term_to_add_eV": {"r²SCAN+rVV10": -0.02}}], "rate_constants": {"about": "log₁₀ of rates in s⁻¹ over one saddle at one site, by harmonic transition-state theory. Each takes its method's energies, and r²SCAN+rVV10's quantum vibrations of the atoms that the zero-point terms cover, with those under 50 cm⁻¹ raised to that. The spread is that of the methods with dispersion. It isn't the whole error, since tunnelling, other paths, anharmonic motion and the other atoms' entropy are left out. None is given where a barrier is too low for the theory, or from a molecule that the method binds by under 3kT. They haven't been checked against measurements, and aren't rates of growth or etching.", "tables": [{"of": "From the gas over the saddle. It's for a free site and an ideal gas at 1 Torr, and holds while adsorbed molecules mostly desorb again. None is given where they would mostly fill the site. That saddle is only a later part's, and an earlier one may lie higher.", "rates": [{"celsius": 150, "log10_per_second": {"r²SCAN+rVV10": null, "HSE06-D3(BJ)": null, "rev-vdW-DF2": -8.7, "RPBE": -15.9, "ωB97M-V": null}}, {"celsius": 250, "log10_per_second": {"r²SCAN+rVV10": -6.9, "HSE06-D3(BJ)": -6.9, "rev-vdW-DF2": -6.9, "RPBE": -12.7, "ωB97M-V": -6.7}, "spread_in_decades": 0.2}, {"celsius": 350, "log10_per_second": {"r²SCAN+rVV10": -5.7, "HSE06-D3(BJ)": -5.6, "rev-vdW-DF2": -5.6, "RPBE": -10.4, "ωB97M-V": -5.5}, "spread_in_decades": 0.2}]}, {"of": "From the adsorbed complex over the saddle. The molecule can desorb instead, so this doesn't rank gases by how readily they react. That saddle is only a later part's, and an earlier one may lie higher.", "rates": [{"celsius": 150, "log10_per_second": {"r²SCAN+rVV10": -10.3, "HSE06-D3(BJ)": -8.8, "rev-vdW-DF2": -6.9, "RPBE": null, "ωB97M-V": -9.8}, "spread_in_decades": 3.4}, {"celsius": 250, "log10_per_second": {"r²SCAN+rVV10": -5.8, "HSE06-D3(BJ)": -4.6, "rev-vdW-DF2": -3.0, "RPBE": null, "ωB97M-V": -5.4}, "spread_in_decades": 2.8}, {"celsius": 350, "log10_per_second": {"r²SCAN+rVV10": -2.8, "HSE06-D3(BJ)": -1.8, "rev-vdW-DF2": -0.4, "RPBE": null, "ωB97M-V": -2.5}, "spread_in_decades": 2.4}]}]}, "states": {"about": "All of these are r²SCAN+rVV10's, unless a key names another method. An atom's number is its place in the cell, and a bonded neighbour is any atom within about 1.3 times the sum of the covalent radii, which at a saddle can be a mere contact. Energies count from the surface before the step, with any arriving gas far away. An imaginary wavenumber is from DFT's curvature along a direction that the optimiser's model gave, so its size is a lower limit. Stiff vibrations are the harmonic ones above 1300 cm⁻¹, of the atoms around the reacting bonds alone. A slab's gap and edges are those of the whole thin slab at its k-points, surface states and underside included, so they aren't the material's own. Where a molecule has no bound empty level, its LUMO is a state of its box. The dipole is the whole cell's, and is positive where its positive end is on top. A bond is called parted once it's over a fifth longer than at first, so its atoms can still be bonded neighbours.", "in_order": [{"state": "the surface before the step", "is": "a minimum", "bonded_neighbours_Å": {"Ga44": "F171 1.88, F170 1.89, F174 1.91, F172 1.91, Cl192 2.26, Cl191 2.58", "F182": "Ga48 1.74"}, "bader_charges_e": {"Ga44": 2.07, "F182": -0.73}, "gap_eV": {"r²SCAN+rVV10": 4.0, "HSE06-D3(BJ)": 5.22}, "band_edges_from_the_vacuum_eV": {"r²SCAN+rVV10": {"highest_filled": -9.48, "lowest_empty": -5.48}, "HSE06-D3(BJ)": {"highest_filled": -10.32, "lowest_empty": -5.11}}, "dipole_e_Å": 0.35}, {"state": "the arriving gas", "is": "a molecule of BCl₃", "lengths_Å": {"B193–Cl194": 1.74}, "bonded_neighbours_Å": {"B193": "Cl194 1.74, Cl195 1.74, Cl196 1.74", "Cl194": "B193 1.74"}, "bader_charges_e": {"B193": 2.12, "Cl194": -0.71}, "homo_lumo_gap_eV": {"r²SCAN+rVV10": 5.6, "HSE06-D3(BJ)": 6.52}}, {"state": "the adsorbed complex", "is": "a minimum off the path, the lowest that was found with the gas whole, which may lie at another site", "energy_eV": -1.23, "lengths_Å": {"B193–Cl194": 1.78, "B193–F182": 1.49, "Cl195–Ga29": 2.33}, "bonded_neighbours_Å": {"Ga29": "F115 1.88, F134 1.88, F96 1.90, F78 1.92, F77 1.93, Cl195 2.33", "F182": "B193 1.49, Ga48 1.92", "B193": "F182 1.49, Cl196 1.77, Cl194 1.78, Cl195 2.01", "Cl194": "B193 1.78", "Cl195": "B193 2.01, Ga29 2.33"}, "bader_charges_e": {"Ga29": 2.16, "F182": -0.83, "B193": 2.17, "Cl194": -0.71, "Cl195": -0.58, "sum over the atoms from the gas": 0.18}, "gap_eV": {"r²SCAN+rVV10": 2.89, "HSE06-D3(BJ)": 3.92}, "dipole_e_Å": 0.39, "other_bonds_since_the_reactants": "Ga29–Cl195 formed"}, {"state": "the path's start", "is": "a minimum", "energy_eV": -1.1, "lengths_Å": {"Cl194–Ga44": 4.69, "B193–F182": 1.47, "B193–Cl194": 2.04}, "other_bonds_since_the_reactants": "Ga29–Cl194 and Ga31–F176 formed"}, {"state": "the saddle", "is": "a saddle", "energy_eV": 0.75, "lengths_Å": {"Cl194–Ga44": 2.68, "B193–F182": 1.52, "B193–Cl194": 1.93}, "angles_deg": {"B193–Cl194–Ga44": 115, "Cl194–B193–F182": 105}, "imaginary_wavenumber_per_cm": 67, "bonded_neighbours_Å": {"Ga44": "F171 1.84, F174 1.86, F170 1.94, Cl191 2.37, Cl194 2.68, Cl192 2.71", "F182": "B193 1.52, Ga48 1.91", "B193": "F182 1.52, Cl195 1.78, Cl196 1.79, Cl194 1.93", "Cl194": "B193 1.93, Ga44 2.68"}, "bader_charges_e": {"Ga44": 2.01, "F182": -0.82, "B193": 2.17, "Cl194": -0.63}, "gap_eV": {"r²SCAN+rVV10": 2.79, "HSE06-D3(BJ)": 3.78}, "dipole_e_Å": 0.66, "other_bonds_since_the_reactants": "Ga31–F176 formed, and Ga44–F172 parted"}, {"state": "the path's end", "is": "a minimum", "energy_eV": -1.0, "lengths_Å": {"Cl194–Ga44": 2.17, "B193–F182": 1.35, "B193–Cl194": 4.12}, "bonded_neighbours_Å": {"Ga44": "F174 1.89, F170 1.94, F172 1.95, F171 1.98, Cl194 2.17, Cl192 2.55", "F182": "B193 1.35, Ga48 2.21", "B193": "F182 1.35, Cl196 1.70, Cl195 1.75", "Cl194": "Ga44 2.17"}, "bader_charges_e": {"Ga44": 2.04, "F182": -0.84, "B193": 2.27, "Cl194": -0.57}, "gap_eV": {"r²SCAN+rVV10": 3.31, "HSE06-D3(BJ)": 4.35}, "dipole_e_Å": 1.23, "other_bonds_since_the_reactants": "Ga31–F176 and Ga42–Cl191 formed, and Ga44–Cl191 and Ga48–F182 parted"}, {"state": "the surface after the step", "is": "a minimum", "lengths_Å": {"Cl194–Ga44": 2.16}, "bonded_neighbours_Å": {"Ga44": "F174 1.89, F170 1.94, F172 1.96, F171 1.99, Cl194 2.16, Cl192 2.55", "Cl194": "Ga44 2.16"}, "bader_charges_e": {"Ga44": 2.03, "Cl194": -0.56}, "gap_eV": {"r²SCAN+rVV10": 3.12, "HSE06-D3(BJ)": 4.16}, "band_edges_from_the_vacuum_eV": {"r²SCAN+rVV10": {"highest_filled": -8.36, "lowest_empty": -5.25}, "HSE06-D3(BJ)": {"highest_filled": -9.04, "lowest_empty": -4.88}}, "dipole_e_Å": 0.71, "other_bonds_since_the_reactants": "Ga31–F176 and Ga42–Cl191 formed, and Ga44–Cl191 parted"}, {"state": "the leaving gas", "is": "a molecule of BCl₂F", "lengths_Å": {"B193–F182": 1.31}, "stiff_vibrations_per_cm": [1323], "bonded_neighbours_Å": {"F182": "B193 1.31", "B193": "F182 1.31, Cl196 1.74, Cl195 1.74"}, "bader_charges_e": {"F182": -0.84, "B193": 2.27}, "homo_lumo_gap_eV": {"r²SCAN+rVV10": 6.59, "HSE06-D3(BJ)": 7.53}}]}, "structures": {"about": "Positions in Å of the reacting groups and the atoms that hold them, with the vacuum along +z. The minima and saddles are r²SCAN+rVV10's. The slab is periodic in its plane, so two bonded atoms may be printed a cell apart.", "the path's start": "Ga29 -2.13 11.32 14.95; Ga44 1.40 7.83 14.91; Ga48 1.43 11.37 14.90; F170 3.05 8.24 14.06; F171 1.02 9.63 15.36; F172 0.66 8.09 13.16; F174 1.63 6.00 14.51; F182 1.01 12.01 16.68; Cl191 3.12 7.93 16.72; Cl192 -0.62 7.39 16.05; B193 0.18 11.75 17.87; Cl194 -1.47 10.80 17.12; Cl195 -0.33 13.30 18.55; Cl196 0.97 10.54 18.90", "the saddle": "Ga29 -2.25 11.35 14.73; Ga44 1.70 7.88 15.74; Ga48 1.42 11.26 14.94; F170 3.07 8.14 14.39; F171 0.95 9.47 15.18; F172 0.65 8.17 13.00; F174 1.54 6.19 15.00; F182 1.05 11.54 16.79; Cl191 3.69 7.91 17.02; Cl192 -0.90 7.34 16.27; B193 1.43 10.96 18.15; Cl194 0.98 9.08 18.03; Cl195 0.33 11.70 19.33; Cl196 3.19 11.23 18.40", "the path's end": "Ga29 -2.22 11.36 14.74; Ga44 1.40 7.77 15.08; Ga48 1.43 11.30 14.80; F170 3.16 8.24 14.42; F171 0.89 9.65 15.38; F172 0.76 8.10 13.26; F174 1.47 5.98 14.46; F182 0.93 11.81 16.89; Cl191 5.16 9.56 16.62; Cl192 -0.88 7.46 16.18; B193 0.22 11.09 17.79; Cl194 2.17 7.53 17.09; Cl195 -1.49 10.88 17.48; Cl196 0.99 10.51 19.19"}, "notes_on_the_results": {"doubts": ["By the path's start, Ga31–F176 formed too. The equation doesn't show that, and the energies include it.", "By the path's end, Ga44–Cl191 parted too. The equation doesn't show that, and the energies include it.", "The bond B193–F182 is already made at the path's start, so the reagent is chemically bound there. No saddle was located for that bond's forming, and in like steps that saddle is often the higher one.", "At the path's start F176 has already moved 1.2 Å, and bonded to a new metal atom. That move's saddle wasn't sought, and may be the higher one."]}, "run_times": ["search for low forms with the learned potential PET-MAD and D3(BJ), 3 runs (192 atoms): 2,351 to 3,330 s each on 16 vCPUs (AMD EPYC).", "r²SCAN+rVV10 relaxation, with the learned potential PET-MAD choosing the steps, 11 runs (192 to 196 atoms): 59 to 385 s each on 16 vCPUs (AMD EPYC, Intel Xeon).", "r²SCAN+rVV10 single point, with a search for lower electronic states, 14 runs (192 to 196 atoms): 105 to 638 s each on 16 vCPUs (AMD EPYC, Intel Xeon, Intel Xeon 6975P-C).", "search for a molecule's low forms with the learned potential OrbMol-v2, 2 runs (4 atoms): 10 to 11 s each on 8 vCPUs (AMD EPYC).", "search for the step's paths with the learned potential PET-MAD and D3(BJ) (196 atoms): 16,013 s on 16 vCPUs (AMD EPYC).", "r²SCAN+rVV10 relaxation of a molecule in the DFT code, with the learned potential PET-MAD choosing the steps, 3 runs (4 atoms): 17 to 23 s each on 8 vCPUs (AMD EPYC).", "r²SCAN+rVV10 single point of a molecule in the DFT code, with a search for lower electronic states, 5 runs (4 atoms): 17 to 55 s each on 8 vCPUs (AMD EPYC, Intel Xeon).", "r²SCAN+rVV10 search for saddles and their ends in the DFT code, with the learned potential PET-MAD choosing the steps (196 atoms): 1,738 s on 16 vCPUs (Intel Xeon).", "rev-vdW-DF2 single point of a molecule in the DFT code, with a search for lower electronic states, 4 runs (4 atoms): 12 to 42 s each on 8 vCPUs (AMD EPYC, Intel Xeon).", "RPBE single point of a molecule in the DFT code, with a search for lower electronic states, 4 runs (4 atoms): 7 to 138 s each on 8 vCPUs (AMD EPYC, Intel Xeon).", "HSE06-D3(BJ) single point of a molecule in the DFT code, with a search for lower electronic states, 4 runs (4 atoms): 13 to 55 s each on 8 vCPUs (AMD EPYC, Intel Xeon).", "ωB97M-V single point of a molecule in the DFT code, with a search for lower electronic states, 4 runs (4 atoms): 33 to 115 s each on 8 vCPUs (AMD EPYC, Intel Xeon).", "rev-vdW-DF2 single point, with a search for lower electronic states, 4 runs (192 atoms): 71 to 191 s each on 16 vCPUs (AMD EPYC, Intel Xeon).", "RPBE single point, with a search for lower electronic states, 4 runs (192 atoms): 50 to 219 s each on 16 vCPUs (AMD EPYC, Intel Xeon).", "HSE06-D3(BJ) single point, with a search for lower electronic states (192 atoms): 23 s on one H100.", "ωB97M-V single point, with a search for lower electronic states (192 atoms): 58 s on one H100.", "rev-vdW-DF2 single points on 4 structures in the DFT code, with a search for lower electronic states (196 atoms): 944 s on 16 vCPUs (Intel Xeon Platinum 8488C).", "RPBE single points on 4 structures in the DFT code, with a search for lower electronic states (196 atoms): 1,083 s on 16 vCPUs (Intel Xeon).", "HSE06-D3(BJ) single points on 4 structures in the DFT code, with a search for lower electronic states (196 atoms): 95 s on one H100.", "ωB97M-V single points on 4 structures in the DFT code, with a search for lower electronic states (196 atoms): 242 s on one H100.", "r²SCAN+rVV10 force constants by finite differences in the DFT code, 5 runs (192 to 196 atoms): 1,386 to 3,180 s each on 16 vCPUs (AMD EPYC, Intel Xeon).", "r²SCAN+rVV10 force constants by finite differences in the DFT code, 2 runs (4 atoms): 57 to 175 s each on 8 vCPUs (AMD EPYC, Intel Xeon).", "HSE06-D3(BJ) single point, with a search for lower electronic states, 3 runs (192 atoms): 20 to 22 s each on one H200.", "ωB97M-V single point, with a search for lower electronic states, 3 runs (192 atoms): 57 to 58 s each on one H200.", "r²SCAN+rVV10 relaxation of a molecule in the DFT code, with the learned potential OrbMol-v2 choosing the steps, 2 runs (4 atoms): 14 to 22 s each on 16 vCPUs (AMD EPYC)."]}